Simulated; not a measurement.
{"formula": "Tl2CdCl2F2", "space_group": "I4/mmm", "property": "electric field gradients and quadrupole couplings", "method": {"name": "r²SCAN", "program": "dft", "known_error": "In our tests on 74 crystals, 83 quadrupole couplings of various elements lay typically 10% from the measured ones, and within 25% four times in five, though small ones can be far off."}, "notes": ["The gradients are for atoms at rest. Vzz is the tensor's principal value of largest size. A coupling is the size of eQVzz/h, for the isotope's tabulated quadrupole moment Q (Stone, IAEA, INDC(NDS)-0833, 2021).", "Spin–orbit coupling is left out, which can move the gradients at and beside Tl. In our tests it moved some heavy elements' by next to nothing, and Bi's in Bi₂Se₃ by over half.", "We haven't compared a gradient at Tl with measurement, so the known error doesn't cover it.", "The remaining notes are on the crystal's structure and ground state.", "Without spin–orbit coupling, the gap in r²SCAN of a halide of Tl or Pb is typically about 10% too narrow.", "With spin–orbit coupling a gap in r²SCAN is usually too narrow, so it needn't be nearer the real one than the gap without."], "values": {"sites": {"Tl": {"Vzz_1e21_V_per_m2": 4.07, "asymmetry": 0.0}, "Cd": {"Vzz_1e21_V_per_m2": -1.47, "asymmetry": 0.0}, "Cl": {"Vzz_1e21_V_per_m2": 6.11, "asymmetry": 0.0, "Vzz_axis": "along c (towards a neighbouring Cd)", "isotope": "35Cl", "quadrupole_coupling_size_MHz": 12.1, "highest_NQR_line_MHz": 6.03}, "F": {"Vzz_1e21_V_per_m2": 7.48, "asymmetry": 0.15}}}, "structure": {"cell": {"a": 4.531, "c": 15.75}, "sites": [["Tl", "4e", 0, 0, 0.3715], ["Cd", "2a", 0, 0, 0], ["Cl", "4e", 0, 0, 0.1642], ["F", "4c", 0, 0.5, 0]], "relaxed_in": "r²SCAN", "starting_structure": "a calculated one from the Alexandria database"}, "ground_state": {"method": "r²SCAN", "program": "dft", "energy_above_hull_meV_per_atom": 0, "magnetic_order": "none"}, "notes_on_the_results": {"notes": ["By Löwdin's projections, Cl's p orbital along the axis of Vzz holds 1.81 electrons, and the two across it 1.85 each on average. These counts move charge from anions to cations, so they compare only between sites with like neighbours, and to about 0.03 electron. In our tests an imbalance of under 0.2 electron followed the gradient poorly."]}, "run_times": {"this_property": ["r²SCAN single point with electric field gradients (7 atoms, 243 k-points): 14 s on 4 vCPUs (Intel Xeon).", "r²SCAN single point (7 atoms, 243 k-points): 4 s on 4 vCPUs (AMD EPYC).", "Together these used 72 vCPU-seconds."]}}